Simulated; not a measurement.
{"formula": "Sr2ZnAsP", "space_group": "Cmc2_1", "property": "dielectric response", "method": {"name": "r²SCAN perturbation theory for the field, and r²SCAN+rVV10 finite displacements for the vibrations, at 0 K", "program": "dft", "known_error": "In our tests against measurements, in r²SCAN, electronic permittivities of main-group and closed-shell compounds were typically 4% too high (65 crystals), and static ones under 20 were 4% off (85, mostly measured at room temperature)."}, "notes": ["In our tests on crystals that have gaps under 1.5 eV and no Pb or Bi, the electronic permittivity was up to 40% off.", "The indices and the reflectance, at normal incidence, hold well below the gap and above the vibrations, and the polarisability is by Clausius and Mossotti's relation. A single permittivity is a mean over directions, and the single index and the reflectance follow from the mean electronic permittivity. The principal indices are listed lowest first, and the birefringence is their spread.", "Tensors have x along a and y in the plane of a and b, and a Born tensor is that of the atom at its site's listed position, with a row for each direction of the field. An element's sites are numbered in the structure's order.", "The listed frequencies are harmonic, at Γ and transverse, with each degenerate set given once. Stability away from Γ wasn't calculated.", "The static permittivity is for a cell that keeps its shape, so it leaves out any part from a piezoelectric strain."], "caution": "Some of these results are doubtful; see the notes after them.", "values": {"static_permittivity": 16.2, "electronic_permittivity": 8.7, "ionic_permittivity": 7.55, "refractive_index": 2.95, "principal_refractive_indices": [2.897, 2.963, 2.986], "birefringence": 0.088, "reflectance_below_the_gap": 0.244, "electronic_polarisability_Å3_per_formula_unit": 22.2, "static_permittivity_tensor": [[14.4, 0, 0], [0, 16.8, 0], [0, 0, 17.4]], "electronic_permittivity_tensor": [[8.78, 0, 0], [0, 8.39, 0], [0, 0, 8.91]], "born_charges_e": [{"site": "Sr1", "mean": 1.99, "tensor": [[2.17, 0, 0], [0, 1.28, -0.07], [0, -0.1, 2.52]]}, {"site": "Sr2", "mean": 2.42, "tensor": [[2.18, 0, 0], [0, 3.25, -0.64], [0, -0.6, 1.83]]}, {"site": "Zn", "mean": 1.79, "tensor": [[2.09, 0, 0], [0, 1.44, -0.08], [0, 0.33, 1.86]]}, {"site": "As", "mean": -3.05, "tensor": [[-2.91, 0, 0], [0, -2.84, 0.53], [0, 0.11, -3.39]]}, {"site": "P", "mean": -3.16, "tensor": [[-3.52, 0, 0], [0, -3.13, -0.25], [0, -0.02, -2.81]]}], "infrared_active_frequencies_cm-1": [75, 75, 81, 95, 95, 105, 111, 128, 133, 140, 148, 156, 161, 167, 167, 172, 181, 238, 240, 250, 257, 265], "permittivity_that_each_adds": [0.28, 0.42, 0.62, 0.04, 0.02, 0.15, 0.0, 0.01, 0.04, 1.57, 0.4, 0.03, 0.0, 0.01, 0.72, 0.87, 0.14, 0.52, 0.39, 0.97, 0.24, 0.09], "other_optical_frequencies_cm-1": [85, 109, 132, 150, 251], "highest_polar_longitudinal_frequency_cm-1": 295}, "structure": {"cell": {"a": 4.242, "b": 16.143, "c": 7.559}, "sites": [["Sr", "4a", 0, 0.0352, 0], ["Sr", "4a", 0, 0.2102, 0.3392], ["Zn", "4a", 0, 0.4053, 0.1476], ["As", "4a", 0, 0.4357, 0.7963], ["P", "4a", 0, 0.1642, 0.723]], "relaxed_in": "r²SCAN+rVV10", "starting_structure": "a calculated one from the Open Quantum Materials Database"}, "ground_state": {"method": "r²SCAN+rVV10", "program": "dft", "energy_above_hull_meV_per_atom": 0, "magnetic_order": "none"}, "notes_on_the_results": {"notes": ["The least direct gap is only 0.91 eV in r²SCAN+rVV10, whose gaps are usually too narrow, so the electronic permittivity and the figures that grow with it may be too large. In our tests r²SCAN's ε∞ was 7% above measurement in GaAs, but 29% in Cu₂O, whose band edge has d states.", "Of the 7.55 that the ions add to the mean permittivity, 1.57 comes from the vibration at 140 cm⁻¹ (kinetic energy 49% As and 47% Sr), 0.97 from that at 250 cm⁻¹ (79% P and 18% Zn) and 0.87 from that at 172 cm⁻¹ (54% As and 44% Sr). The lowest vibration that adds 0.1 or more is at 75 cm⁻¹ (49% Zn, 34% Sr and 15% As), and adds 0.28. The polar vibrations' mean frequency, weighted by what each adds and taken over inverse squares, is 131 cm⁻¹.", "The lowest optical vibration's kinetic energy is 49% Zn, 34% Sr and 15% As, and the highest one's 84% P.", "The remaining notes are on the crystal's structure and ground state.", "At its size, the gap in r²SCAN+rVV10 is typically 20 to 40% too narrow, by our tests, and can be under half the real one."]}, "run_times": {"this_property": ["r²SCAN+rVV10 finite-difference Γ-point phonons with their ground state (10 atoms, 80 k-points): 73 s on 16 vCPUs (AMD EPYC).", "r²SCAN DFPT permittivity and Born charges with their ground state (10 atoms, 80 k-points, 640-point k-mesh for the density and further k-points of its own for the field's response): 1.7 min on 16 vCPUs (AMD EPYC).", "Together these used 47 vCPU-minutes."]}}